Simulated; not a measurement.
{"material": "Zr₂Cu on InGaAs₂(110)", "family": "metallic compounds on III–V and II–VI semiconductors", "design": {"semiconductor": "InGaAs2", "face": "(110)", "contact": "Zr2Cu"}, "name": "Zr₂Cu on InGaAs₂(110)", "semiconductor": "InGaAs2", "semiconductor_face": "(110)", "contact": "Zr2Cu", "contact_structure": "relaxed from COD 1524981", "contact_space_group": "I4/mmm", "spin": "none, so any magnetic order is left out", "terminating_element": null, "segregated_element": null, "method": "Periodic cells of alternating semiconductor and contact, each with two interfaces and its own orientation of the contact, which takes the strain. The learned potential PET-MAD chose each cell's endings and arrangement. Our DFT code then relaxed all but the semiconductor's middle in r²SCAN (PAW, 480 eV). A barrier joins r²SCAN's Fermi level to the bulk's HSE06 band edges through the electrostatic potential in that middle, with spin–orbit coupling in the valence edge. It and the interface energy are means of the cell's two interfaces. The interface energy is against the bulk semiconductor and the strained contact, whose strain energy is the learned potential's, at the chemical potentials given, which are in the middle of any range that is left free, and against the pure element for any added atoms. That with no reservoir has each cell at the potentials that favour it least, of those that the two crystals allow with the difference between the two mixed elements held as given. A relaxation has settled once its forces are under 0.12 eV/Å and the next step promises under 0.03 eV, or once they are under 0.35 eV/Å and two steps have gained under 0.03 eV.", "check_against_measurements": {"summary": "This method failed its comparison with measurements on such contacts. Against 47 published barriers of cleanly laid contacts on III–V crystals, nearly all pure metals and two on an antimony-covered face, it was 0.30 eV off (root mean square), and 0.19 eV too low on average. The difference between two contacts on one crystal was 0.22 eV off, which is worse than the 0.17 eV of predicting none, though the difference between two semiconductors under one metal did beat that. These compounds, the ordered alloys and interface energies are unchecked. So these values are this method's, and aren't known to be a real contact's.", "properties": {}}, "notes": ["arsenic's chemical potential is against its layers as r²SCAN relaxed them, which lie much further apart than in grey arsenic", "every interface is clean and at 0 K; the search lets the outer 3 to 4 Å of each crystal mix, which for a reactive metal can take up most or all of the contact, as that may be only 11 Å thick", "the search is short and can miss the lowest arrangement, and the barriers have no image lowering or band bending", "the k-mesh is shifted to leave out the zone's centre, so states at a band's very edge aren't sampled; a negative barrier means that the Fermi level lies in the band, and its size is rough", "VASP supplied the band edges' small steps from the k-mesh to the true extrema, and the spin–orbit shift", "the two mixed elements' chemical potentials differ as the energies of formation of InAs and GaAs do, or as nearly as the contact allows", "InGaAs₂ is an ordered crystal, which stands for the alloy with equal parts"], "caution": "Some of these results are doubtful; see the notes after them.", "electron_barrier_eV": 0.02, "hole_barrier_eV": 0.5, "hse06_band_gap_eV": 0.52, "interface_energy_J_per_m2": -1.35, "interface_energy_with_no_reservoir_J_per_m2": -1.06, "values_are": "means over the cells", "cells_without_a_result": 0, "barrier_standard_error_eV": 0.14, "barrier_standard_error_is": "from the 0.14 eV by which such a contact's cells usually scatter", "chemical_potentials_against_the_elements_eV": {"In": -0.36, "Ga": -0.49, "As": -0.36, "Zr": -0.1, "Cu": -0.2}, "cells": [{"contact_face": "(001)", "contact_strains_percent": [6.0, -0.4], "area_angstrom2": 98.4, "formula": "As54Cu18Ga24In25Zr53", "electron_barrier_eV": 0.02, "hole_barrier_eV": 0.5, "interface_energy_J_per_m2": -1.35, "rough_electron_barriers_at_the_semiconductors_upper_and_lower_faces_from_the_field_in_its_middle_eV": [-0.04, 0.08], "depth_of_the_deepest_atom_whose_bonding_differs_from_the_bulks_angstrom": 4.2, "k_mesh": [4, 2, 1], "largest_force_eV_per_angstrom": 0.081, "relaxation_settled": true, "thickest_mixed_layer_angstrom": 4.8, "contact_atoms": 71, "contact_atoms_over_3.6_angstrom_from_the_semiconductors": 27, "structure_from_the_learned_potential": {"lattice_angstrom": [[4.154, 5.92, 0.0], [-12.462, 5.92, 0.0], [-1.15, -0.78, 39.716]], "species": ["Zr", "Zr", "Zr", "Zr", "Zr", "Zr", "Zr", "Zr", "Zr", "As", "As", "As", "As", "As", "As", "As", "Zr", "Zr", "Zr", "Zr", "Zr", "Zr", "Zr", "As", "Ga", "As", "Ga", "Ga", "In", "Ga", "In", "Zr", "In", "In", "In", "As", "In", "In", "As", "As", "As", "Ga", "As", "Ga", "Ga", "Ga", "As", "As", "As", "As", "In", "As", "In", "As", "In", "As", "In", "Ga", "As", "Ga", "As", "Ga", "As", "Ga", "As", "As", "In", "As", "In", "As", "In", "As", "In", "Ga", "As", "Ga", "As", "Ga", "As", "Ga", "As", "As", "In", "As", "In", "As", "In", "As", "In", "Ga", "As", "Ga", "As", "Ga", "As", "Ga", "As", "As", "As", "As", "In", "In", "Ga", "In", "As", "In", "Ga", "Zr", "Ga", "As", "In", "As", "As", "Ga", "Zr", "Zr", "Zr", "Zr", "As", "Zr", "Zr", "Zr", "In", "Zr", "As", "As", "As", "As", "As", "Zr", "Zr", "Zr", "Zr", "Zr", "Zr", "Zr", "Zr", "Zr", "Cu", "Cu", "Cu", "Cu", "Cu", "Cu", "Cu", "Cu", "Cu", "Zr", "Zr", "Zr", "Zr", "Zr", "Zr", "Zr", "Zr", "Zr", "Zr", "Zr", "Zr", "Zr", "Zr", "Zr", "Zr", "Zr", "Zr", "Cu", "Cu", "Cu", "Cu", "Cu", "Cu", "Cu", "Cu", "Cu"], "cartesian_positions_angstrom": [[3.444, 6.424, -17.108], [-0.217, 3.848, -17.098], [-6.677, 5.142, -16.893], [-9.787, 5.718, -16.735], [-3.606, 4.439, -16.502], [-3.12, 7.772, -16.49], [-6.066, 8.316, -16.526], [-9.063, 8.978, -16.271], [-0.098, 7.076, -15.728], [1.651, 5.043, -15.761], [1.023, 1.81, -15.586], [-1.937, 2.51, -15.482], [-7.751, 6.742, -14.921], [-5.684, 3.561, -14.918], [-7.018, 10.401, -14.815], [-2.359, 5.922, -14.589], [-4.291, 9.862, -14.325], [-5.113, 6.178, -13.984], [3.227, 6.171, -13.936], [-0.065, 3.958, -13.909], [-10.056, 6.851, -13.485], [-7.404, 8.636, -12.975], [-2.152, 7.946, -12.841], [0.51, 6.763, -12.899], [-2.85, 4.514, -12.58], [-10.051, 9.442, -12.628], [-4.822, 8.27, -12.037], [-1.496, 2.283, -12.018], [-7.809, 5.422, -11.713], [-4.706, 5.701, -11.293], [-11.71, 6.172, -11.227], [1.952, 5.494, -10.955], [-1.306, 6.097, -10.783], [-6.211, 8.817, -9.7], [-10.452, 8.391, -9.777], [-8.435, 10.412, -9.312], [-2.122, 8.733, -9.579], [-2.12, 2.814, -9.458], [-4.2, 4.504, -9.224], [-8.273, 4.513, -9.222], [0.064, 4.516, -9.188], [-8.254, 5.942, -7.239], [-6.234, 7.376, -7.41], [-8.278, 11.822, -7.228], [-4.186, 5.964, -7.225], [-0.019, 5.966, -7.159], [-10.364, 7.296, -7.334], [-2.09, 7.298, -7.314], [-2.061, 1.346, -7.285], [-8.308, 4.557, -5.193], [-6.231, 8.88, -5.193], [-4.154, 4.557, -5.193], [-6.231, 2.96, -5.193], [-8.308, 10.478, -5.193], [-10.385, 8.88, -5.193], [0.0, 4.557, -5.193], [-2.077, 2.96, -5.193], [-8.308, 5.92, -3.116], [-6.231, 7.283, -3.116], [-4.154, 5.92, -3.116], [-2.077, 7.283, -3.116], [-12.462, 5.92, -3.116], [-10.385, 7.283, -3.116], [0.0, 5.92, -3.116], [-2.077, 1.363, -3.116], [-8.308, 4.557, -1.038], [-6.231, 8.88, -1.038], [-4.154, 4.557, -1.038], [-6.231, 2.96, -1.038], [-8.308, 10.478, -1.038], [-10.385, 8.88, -1.038], [0.0, 4.557, -1.038], [-2.077, 2.96, -1.038], [-8.308, 5.92, 1.038], [-6.231, 7.283, 1.038], [-4.154, 5.92, 1.038], [-2.077, 7.283, 1.038], [-12.462, 5.92, 1.038], [-10.385, 7.283, 1.038], [0.0, 5.92, 1.038], [-2.077, 1.363, 1.038], [-8.308, 4.557, 3.116], [-6.231, 8.88, 3.116], [-4.154, 4.557, 3.116], [-2.077, 8.88, 3.116], [-8.308, 10.478, 3.116], [-10.385, 8.88, 3.116], [0.0, 4.557, 3.116], [-2.077, 2.96, 3.116], [-8.308, 5.92, 5.193], [-6.231, 7.283, 5.193], [-4.154, 5.92, 5.193], [-2.077, 7.283, 5.193], [-12.462, 5.92, 5.193], [-10.385, 7.283, 5.193], [0.0, 5.92, 5.193], [-2.077, 1.363, 5.193], [-8.291, 10.217, 6.943], [-4.148, 4.71, 7.301], [-8.339, 4.395, 7.085], [1.906, 3.014, 7.26], [-6.212, 8.535, 7.467], [-0.828, 8.301, 7.494], [-2.103, 2.552, 7.537], [-0.289, 4.528, 7.248], [-6.396, 4.603, 8.925], [-7.995, 10.661, 9.268], [-2.164, 6.205, 8.69], [-9.56, 5.612, 8.727], [-4.186, 7.652, 9.447], [-8.089, 7.658, 9.695], [1.841, 3.176, 9.985], [3.242, 6.825, 9.926], [0.278, 5.127, 9.763], [0.703, 7.86, 10.254], [-2.623, 8.594, 11.42], [-5.86, 9.312, 10.67], [-10.742, 6.47, 11.011], [-2.167, 4.308, 10.602], [-4.521, 5.503, 11.166], [-0.386, 2.715, 11.833], [2.432, 5.144, 11.968], [-7.126, 7.313, 12.408], [-0.864, 6.045, 12.26], [-4.018, 10.629, 12.281], [-0.286, 8.921, 12.694], [-7.215, 10.567, 12.854], [-10.418, 8.289, 13.077], [-3.533, 6.704, 13.267], [-5.105, 8.79, 14.123], [1.383, 7.227, 14.153], [-9.272, 6.06, 14.353], [-2.676, 4.381, 14.366], [-5.968, 5.061, 14.035], [4.296, 6.731, 14.385], [0.565, 4.193, 14.428], [-8.49, 9.216, 14.699], [-1.745, 7.916, 14.794], [-6.713, 10.704, 16.206], [-6.912, 7.115, 15.708], [-3.481, 10.125, 16.041], [2.473, 5.277, 16.072], [-10.583, 8.192, 16.22], [-0.749, 5.823, 16.01], [-1.158, 2.846, 16.152], [-4.173, 6.548, 15.83], [-4.491, 3.733, 16.253], [-5.385, 8.709, 17.528], [-5.829, 5.484, 17.704], [-2.201, 8.07, 17.796], [-8.572, 9.358, 17.752], [-8.981, 6.186, 17.574], [0.601, 4.143, 17.751], [4.261, 6.702, 17.59], [-2.576, 4.875, 17.754], [0.948, 7.442, 17.518], [-6.739, 10.739, 19.733], [-7.221, 7.405, 19.828], [-3.552, 10.088, 19.718], [2.523, 5.491, 19.693], [-10.455, 8.039, 19.637], [-0.727, 5.974, 20.017], [-1.336, 2.703, 19.688], [-4.034, 6.912, 19.834], [-4.471, 3.522, 19.836], [4.547, 6.991, 21.444], [-8.694, 9.326, 21.318], [-9.239, 6.418, 21.387], [0.567, 7.615, 21.67], [0.872, 3.758, 21.234], [-2.073, 7.935, 21.498], [-2.916, 5.129, 21.557], [-5.499, 8.836, 21.368], [-5.762, 5.496, 21.336]]}, "structure_relaxed_in_r2scan": {"lattice_angstrom": [[4.154, 5.92, 0.0], [-12.462, 5.92, 0.0], [-1.177, -0.724, 39.727]], "species": ["Zr", "Zr", "Zr", "Zr", "Zr", "Zr", "Zr", "Zr", "Zr", "As", "As", "As", "As", "As", "As", "As", "Zr", "Zr", "Zr", "Zr", "Zr", "Zr", "Zr", "As", "Ga", "As", "Ga", "Ga", "In", "Ga", "In", "Zr", "In", "In", "In", "As", "In", "In", "As", "As", "As", "Ga", "As", "Ga", "Ga", "Ga", "As", "As", "As", "As", "In", "As", "In", "As", "In", "As", "In", "Ga", "As", "Ga", "As", "Ga", "As", "Ga", "As", "As", "In", "As", "In", "As", "In", "As", "In", "Ga", "As", "Ga", "As", "Ga", "As", "Ga", "As", "As", "In", "As", "In", "As", "In", "As", "In", "Ga", "As", "Ga", "As", "Ga", "As", "Ga", "As", "As", "As", "As", "In", "In", "Ga", "In", "As", "In", "Ga", "Zr", "Ga", "As", "In", "As", "As", "Ga", "Zr", "Zr", "Zr", "Zr", "As", "Zr", "Zr", "Zr", "In", "Zr", "As", "As", "As", "As", "As", "Zr", "Zr", "Zr", "Zr", "Zr", "Zr", "Zr", "Zr", "Zr", "Cu", "Cu", "Cu", "Cu", "Cu", "Cu", "Cu", "Cu", "Cu", "Zr", "Zr", "Zr", "Zr", "Zr", "Zr", "Zr", "Zr", "Zr", "Zr", "Zr", "Zr", "Zr", "Zr", "Zr", "Zr", "Zr", "Zr", "Cu", "Cu", "Cu", "Cu", "Cu", "Cu", "Cu", "Cu", "Cu"], "cartesian_positions_angstrom": [[3.449, 6.459, -17.144], [-0.237, 3.825, -17.081], [-6.643, 5.096, -16.996], [-9.779, 5.682, -16.764], [-3.598, 4.434, -16.534], [-3.111, 7.717, -16.476], [-6.056, 8.297, -16.539], [-9.046, 8.999, -16.12], [-0.103, 7.087, -15.669], [1.656, 5.069, -15.847], [1.032, 1.773, -15.6], [-1.957, 2.51, -15.429], [-7.696, 6.663, -15.004], [-5.681, 3.553, -14.96], [-6.984, 10.339, -14.793], [-2.323, 5.89, -14.546], [-4.261, 9.801, -14.364], [-5.083, 6.149, -14.038], [3.244, 6.159, -13.992], [-0.008, 3.877, -13.956], [-10.006, 6.72, -13.584], [-7.375, 8.473, -12.99], [-2.088, 7.99, -12.818], [0.52, 6.667, -12.895], [-2.841, 4.441, -12.567], [-9.99, 9.33, -12.757], [-4.771, 8.268, -12.057], [-1.508, 2.202, -11.976], [-7.806, 5.439, -11.734], [-4.704, 5.701, -11.31], [-11.73, 6.245, -11.282], [1.963, 5.305, -11.036], [-1.39, 6.06, -10.775], [-6.244, 8.825, -9.734], [-10.498, 8.384, -9.699], [-8.438, 10.452, -9.323], [-2.161, 8.728, -9.59], [-2.149, 2.841, -9.459], [-4.25, 4.507, -9.207], [-8.305, 4.51, -9.24], [0.03, 4.564, -9.182], [-8.252, 5.928, -7.252], [-6.25, 7.39, -7.396], [-8.293, 11.833, -7.236], [-4.21, 5.972, -7.224], [-0.031, 5.988, -7.164], [-10.364, 7.271, -7.276], [-2.11, 7.311, -7.303], [-2.072, 1.366, -7.27], [-8.308, 4.557, -5.193], [-6.231, 8.88, -5.193], [-4.154, 4.557, -5.193], [-6.231, 2.96, -5.193], [-8.308, 10.478, -5.193], [-10.385, 8.88, -5.193], [0.0, 4.557, -5.193], [-2.077, 2.96, -5.193], [-8.308, 5.92, -3.116], [-6.231, 7.283, -3.116], [-4.154, 5.92, -3.116], [-2.077, 7.283, -3.116], [-12.462, 5.92, -3.116], [-10.385, 7.283, -3.116], [0.0, 5.92, -3.116], [-2.077, 1.363, -3.116], [-8.308, 4.557, -1.038], [-6.231, 8.88, -1.038], [-4.154, 4.557, -1.038], [-6.231, 2.96, -1.038], [-8.308, 10.478, -1.038], [-10.385, 8.88, -1.038], [0.0, 4.557, -1.038], [-2.077, 2.96, -1.038], [-8.308, 5.92, 1.038], [-6.231, 7.283, 1.038], [-4.154, 5.92, 1.038], [-2.077, 7.283, 1.038], [-12.462, 5.92, 1.038], [-10.385, 7.283, 1.038], [0.0, 5.92, 1.038], [-2.077, 1.363, 1.038], [-8.308, 4.557, 3.116], [-6.231, 8.88, 3.116], [-4.154, 4.557, 3.116], [-2.077, 8.88, 3.116], [-8.308, 10.478, 3.116], [-10.385, 8.88, 3.116], [0.0, 4.557, 3.116], [-2.077, 2.96, 3.116], [-8.308, 5.92, 5.193], [-6.231, 7.283, 5.193], [-4.154, 5.92, 5.193], [-2.077, 7.283, 5.193], [-12.462, 5.92, 5.193], [-10.385, 7.283, 5.193], [0.0, 5.92, 5.193], [-2.077, 1.363, 5.193], [-8.272, 10.213, 6.945], [-4.112, 4.705, 7.29], [-8.281, 4.342, 7.02], [1.93, 3.019, 7.25], [-6.174, 8.557, 7.472], [-0.802, 8.27, 7.399], [-2.099, 2.529, 7.582], [-0.279, 4.5, 7.237], [-6.36, 4.347, 8.915], [-7.992, 10.703, 9.275], [-2.111, 6.236, 8.735], [-9.461, 5.496, 8.782], [-4.198, 7.601, 9.474], [-8.087, 7.598, 9.681], [1.878, 3.144, 9.974], [3.281, 6.836, 9.909], [0.284, 5.098, 9.755], [0.67, 7.801, 10.287], [-2.701, 8.593, 11.473], [-5.896, 9.246, 10.653], [-10.675, 6.445, 11.074], [-2.193, 4.268, 10.584], [-4.504, 5.457, 11.149], [-0.406, 2.682, 11.826], [2.38, 5.163, 11.942], [-7.132, 7.324, 12.453], [-0.918, 6.016, 12.251], [-4.117, 10.651, 12.244], [-0.316, 8.882, 12.681], [-7.22, 10.538, 12.858], [-10.441, 8.278, 13.12], [-3.593, 6.674, 13.29], [-5.074, 8.823, 14.15], [1.359, 7.206, 14.102], [-9.275, 6.068, 14.364], [-2.736, 4.337, 14.37], [-6.047, 5.002, 13.95], [4.273, 6.724, 14.372], [0.478, 4.164, 14.371], [-8.498, 9.23, 14.703], [-1.761, 7.879, 14.794], [-6.803, 10.795, 16.232], [-6.888, 7.069, 15.624], [-3.4, 10.201, 16.091], [2.403, 5.252, 15.994], [-10.682, 8.272, 16.232], [-0.768, 5.769, 15.978], [-1.132, 2.916, 16.209], [-4.207, 6.521, 15.804], [-4.596, 3.806, 16.249], [-5.44, 8.769, 17.454], [-5.81, 5.6, 17.736], [-2.258, 8.113, 17.728], [-8.6, 9.385, 17.756], [-9.0, 6.236, 17.529], [0.612, 4.222, 17.776], [4.15, 6.734, 17.556], [-2.587, 4.922, 17.79], [0.878, 7.505, 17.477], [-6.705, 10.738, 19.737], [-7.275, 7.442, 19.841], [-3.571, 10.155, 19.663], [2.573, 5.493, 19.745], [-10.541, 8.047, 19.603], [-0.675, 5.988, 20.052], [-1.378, 2.718, 19.706], [-4.024, 7.029, 19.846], [-4.523, 3.548, 19.813], [4.575, 7.064, 21.526], [-8.774, 9.301, 21.326], [-9.346, 6.582, 21.49], [0.562, 7.691, 21.693], [0.919, 3.733, 21.333], [-2.031, 7.834, 21.581], [-2.951, 5.139, 21.497], [-5.527, 8.802, 21.426], [-5.714, 5.568, 21.287]]}}], "notes_on_the_results": {"notes": ["in cell 1 the two interfaces together are rich in the semiconductor's anions, as the search could choose among a face's endings and add atoms; a real contact with fewer to draw on could have another barrier", "at electron barriers under 0.17 eV the Fermi level is inside r²SCAN's own conduction band, whose electrons may hold the barrier up", "in its cell the two crystals have mixed, so the interface isn't abrupt: the barrier there is that of the mixed layer found, and not of the contact's own crystal and face, and the interface energy includes the heat of that reaction, as far as this thin cell and short search let it go", "the search could add or remove atoms at the chemical potentials given, as if from a reservoir, and the interface energy includes what that gained; had the two crystals been their only source, with pure elements left over or the alloy's proportions shifted, the same cells would give −1.06 J/m², or less if those elements reacted in turn", "the calculated gap is 0.2 to 0.4 eV narrower than the measured one"]}, "run_times": ["structure search with the learned potential PET-MAD, 5 runs (130 to 180 atoms): 596 to 890 s each on 16 vCPUs (AMD EPYC).", "r²SCAN relaxation in our DFT code (174 atoms): 207 s on 60 vCPUs (AMD EPYC).", "r²SCAN single point in our DFT code (174 atoms): 436 s on 60 vCPUs (AMD EPYC)."]}